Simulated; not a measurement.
{"series": "infrared bands: dissociative adsorption, as the site's atoms change (reaction: Si₂H₆(g) → SiH₃* + SiH₃*; crystal: Si; face: (001)-2×1; cover of the other sites: H; site: the two atoms of one dimer)", "what_changes": "the site's atoms", "about": "These values are gathered from the members' own records, and the series may have further members that aren't given here. A pair of members is compared in the methods that have both. The methods disagree on it if two put it in opposite orders, each by more than any stated margin, and it's otherwise too close to tell if one is within that margin. Signs are counted likewise. A percentage is null where the mean size is within the margin. Agreement between methods doesn't show that they're right.", "quantities": [{"quantity": "the harmonic wavenumber of the mean M–H stretch of MH₃, after the step, in cm⁻¹", "methods_and_checks": ["Plane-wave PAW DFT on slabs in VASP 6.6.1, with each method's force constants at its own minimum, for the atoms around the named group alone. In the quantity's name, M stands for an added group's central atom, A for one of the face's own atoms other than C, N, O or a chalcogen, and Hal for a halogen. A mean is over r²SCAN+rVV10's modes of that motion, by our code's assignment, whatever their phase or intensity, so neither it nor a highest mode need be where a member's band peaks. The other methods' modes are matched to those. Anharmonicity, which these values lack, lowers a stretch of H by about 4%, or more if it's hydrogen-bonded. Against 31 measured bands of groups on semiconductors, r²SCAN+rVV10's wavenumbers (with anharmonicity for stretches of H, and otherwise harmonic) are a median 0.6% off, or 12 cm⁻¹, with 12 too high. 30 are within 6%, and the worst is 7% off. Of 23 differences of 20 cm⁻¹ or more between like bands, 23 have the right sign, and their median error is 30%. That passed our marks, which were a median of 2.5%, nine in ten within 6%, four signs in five, and differences to 50%."], "members": [{"member": "at the two atoms of one dimer (bare Ge and bare Ge)", "note": "Here it's the mean Si–H stretch of SiH₃ on Ge.", "r²SCAN+rVV10": 2212.0, "rev-vdW-DF2": 2141.0, "PBEsol": 2144.0}, {"member": "at the two atoms of one dimer (bare Si and bare C)", "note": "Here it mixes the Si–H stretch of SiH₃ on C (50%) and the Si–H stretch of SiH₃ on Si (50%).", "r²SCAN+rVV10": 2203.0, "rev-vdW-DF2": 2135.0, "PBEsol": 2133.0}, {"member": "at the two atoms of one dimer (bare Si and bare Ge)", "note": "Here it mixes the Si–H stretch of SiH₃ on Ge (50%) and the Si–H stretch of SiH₃ on Si (50%).", "r²SCAN+rVV10": 2210.0, "rev-vdW-DF2": 2141.0, "PBEsol": 2142.0}, {"member": "at the two atoms of one dimer (bare Si and bare Si)", "note": "Here it's the mean Si–H stretch of SiH₃ on Si.", "r²SCAN+rVV10": 2205.0, "rev-vdW-DF2": 2137.0, "PBEsol": 2139.0}], "agreement": {"margin": 10.0, "all methods": {"on_each_member's_sign": {"agree": 4, "disagree": 0}, "on_each_pair's_order": {"agree": 0, "disagree": 0, "too_close_to_tell": 6}}, "rev-vdW-DF2 against r²SCAN+rVV10": {"on_each_member's_sign": {"agree": 4, "disagree": 0}, "on_each_pair's_order": {"agree": 0, "disagree": 0, "too_close_to_tell": 6}, "mean_difference": -69.0, "mean_absolute_difference_as_percent_of_the_mean_size": 3.1, "mean_absolute_difference_in_changes_between_members_as_percent_of_their_mean_size": null}, "PBEsol against r²SCAN+rVV10": {"on_each_member's_sign": {"agree": 4, "disagree": 0}, "on_each_pair's_order": {"agree": 0, "disagree": 0, "too_close_to_tell": 6}, "mean_difference": -68.0, "mean_absolute_difference_as_percent_of_the_mean_size": 3.1, "mean_absolute_difference_in_changes_between_members_as_percent_of_their_mean_size": null}}}, {"quantity": "the harmonic wavenumber of the mean umbrella of MH₃, after the step, in cm⁻¹", "methods_and_checks": ["Plane-wave PAW DFT on slabs in VASP 6.6.1, with each method's force constants at its own minimum, for the atoms around the named group alone. In the quantity's name, M stands for an added group's central atom, A for one of the face's own atoms other than C, N, O or a chalcogen, and Hal for a halogen. A mean is over r²SCAN+rVV10's modes of that motion, by our code's assignment, whatever their phase or intensity, so neither it nor a highest mode need be where a member's band peaks. The other methods' modes are matched to those. Anharmonicity, which these values lack, lowers a stretch of H by about 4%, or more if it's hydrogen-bonded. Against 31 measured bands of groups on semiconductors, r²SCAN+rVV10's wavenumbers (with anharmonicity for stretches of H, and otherwise harmonic) are a median 0.6% off, or 12 cm⁻¹, with 12 too high. 30 are within 6%, and the worst is 7% off. Of 23 differences of 20 cm⁻¹ or more between like bands, 23 have the right sign, and their median error is 30%. That passed our marks, which were a median of 2.5%, nine in ten within 6%, four signs in five, and differences to 50%."], "members": [{"member": "at the two atoms of one dimer (bare Ge and bare Ge)", "note": "Here it's the mean umbrella of SiH₃ on Ge.", "r²SCAN+rVV10": 855.0, "rev-vdW-DF2": 823.0, "PBEsol": 799.0}, {"member": "at the two atoms of one dimer (bare Si and bare C)", "note": "Here it mixes the umbrella of SiH₃ on Si (53%) and the umbrella of SiH₃ on C (47%).", "r²SCAN+rVV10": 892.0, "rev-vdW-DF2": 859.0, "PBEsol": 834.0}, {"member": "at the two atoms of one dimer (bare Si and bare Ge)", "note": "Here it mixes the umbrella of SiH₃ on Ge (50%) and the umbrella of SiH₃ on Si (50%).", "r²SCAN+rVV10": 857.0, "rev-vdW-DF2": 826.0, "PBEsol": 802.0}, {"member": "at the two atoms of one dimer (bare Si and bare Si)", "note": "Here it's the mean umbrella of SiH₃ on Si.", "r²SCAN+rVV10": 858.0, "rev-vdW-DF2": 830.0, "PBEsol": 804.0}], "agreement": {"margin": 10.0, "all methods": {"on_each_member's_sign": {"agree": 4, "disagree": 0}, "on_each_pair's_order": {"agree": 3, "disagree": 0, "too_close_to_tell": 3}}, "rev-vdW-DF2 against r²SCAN+rVV10": {"on_each_member's_sign": {"agree": 4, "disagree": 0}, "on_each_pair's_order": {"agree": 3, "disagree": 0, "too_close_to_tell": 3}, "mean_difference": -31.0, "mean_absolute_difference_as_percent_of_the_mean_size": 3.6, "mean_absolute_difference_in_changes_between_members_as_percent_of_their_mean_size": 14.3}, "PBEsol against r²SCAN+rVV10": {"on_each_member's_sign": {"agree": 4, "disagree": 0}, "on_each_pair's_order": {"agree": 3, "disagree": 0, "too_close_to_tell": 3}, "mean_difference": -55.8, "mean_absolute_difference_as_percent_of_the_mean_size": 6.4, "mean_absolute_difference_in_changes_between_members_as_percent_of_their_mean_size": 11.6}}}, {"quantity": "the harmonic wavenumber of the highest heavy-atom stretch of MH₃, after the step, in cm⁻¹", "methods_and_checks": ["Plane-wave PAW DFT on slabs in VASP 6.6.1, with each method's force constants at its own minimum, for the atoms around the named group alone. In the quantity's name, M stands for an added group's central atom, A for one of the face's own atoms other than C, N, O or a chalcogen, and Hal for a halogen. A mean is over r²SCAN+rVV10's modes of that motion, by our code's assignment, whatever their phase or intensity, so neither it nor a highest mode need be where a member's band peaks. The other methods' modes are matched to those. Anharmonicity, which these values lack, lowers a stretch of H by about 4%, or more if it's hydrogen-bonded. Against 31 measured bands of groups on semiconductors, r²SCAN+rVV10's wavenumbers (with anharmonicity for stretches of H, and otherwise harmonic) are a median 0.6% off, or 12 cm⁻¹, with 12 too high. 30 are within 6%, and the worst is 7% off. Of 23 differences of 20 cm⁻¹ or more between like bands, 23 have the right sign, and their median error is 30%. That passed our marks, which were a median of 2.5%, nine in ten within 6%, four signs in five, and differences to 50%."], "members": [{"member": "at the two atoms of one dimer (bare Ge and bare Ge)", "note": "Here it's the highest heavy-atom stretch of SiH₃ on Ge.", "r²SCAN+rVV10": 353.0, "rev-vdW-DF2": 338.0, "PBEsol": 343.0}, {"member": "at the two atoms of one dimer (bare Si and bare C)", "note": "Here it's the highest heavy-atom stretch of SiH₃ on C.", "r²SCAN+rVV10": 785.0, "rev-vdW-DF2": 760.0, "PBEsol": 769.0}, {"member": "at the two atoms of one dimer (bare Si and bare Ge)", "note": "Here it's the highest heavy-atom stretch of SiH₃ on Si.", "r²SCAN+rVV10": 467.0, "rev-vdW-DF2": 451.0, "PBEsol": 454.0}, {"member": "at the two atoms of one dimer (bare Si and bare Si)", "note": "Here it's the highest heavy-atom stretch of SiH₃ on Si.", "r²SCAN+rVV10": 466.0, "rev-vdW-DF2": 451.0, "PBEsol": 453.0}], "agreement": {"margin": 10.0, "all methods": {"on_each_member's_sign": {"agree": 4, "disagree": 0}, "on_each_pair's_order": {"agree": 5, "disagree": 0, "too_close_to_tell": 1}}, "rev-vdW-DF2 against r²SCAN+rVV10": {"on_each_member's_sign": {"agree": 4, "disagree": 0}, "on_each_pair's_order": {"agree": 5, "disagree": 0, "too_close_to_tell": 1}, "mean_difference": -17.8, "mean_absolute_difference_as_percent_of_the_mean_size": 3.4, "mean_absolute_difference_in_changes_between_members_as_percent_of_their_mean_size": 2.4}, "PBEsol against r²SCAN+rVV10": {"on_each_member's_sign": {"agree": 4, "disagree": 0}, "on_each_pair's_order": {"agree": 5, "disagree": 0, "too_close_to_tell": 1}, "mean_difference": -13.0, "mean_absolute_difference_as_percent_of_the_mean_size": 2.5, "mean_absolute_difference_in_changes_between_members_as_percent_of_their_mean_size": 1.4}}}]}